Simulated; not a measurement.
{"formula": "Ti5InAl4", "space_group": "P4/mmm", "property": "electric field gradients and quadrupole couplings", "method": {"name": "r²SCAN", "program": "dft", "known_error": "In our tests on 74 crystals, 83 quadrupole couplings of various elements lay typically 10% from the measured ones, and within 25% four times in five, though small ones can be far off."}, "notes": ["The gradients are for atoms at rest. Vzz is the tensor's principal value of largest size. A coupling is the size of eQVzz/h, for the isotope's tabulated quadrupole moment Q (Stone, IAEA, INDC(NDS)-0833, 2021). A site's number counts its element's sites in the structure's order.", "Spin–orbit coupling is left out, which can move the gradients at and beside In. In our tests it moved some heavy elements' by next to nothing, and Bi's in Bi₂Se₃ by over half."], "caution": "Some of these results are doubtful; see the notes after them.", "values": {"sites": {"Ti1": {"Vzz_1e21_V_per_m2": 2.85, "asymmetry": 0.0, "isotope": "49Ti", "quadrupole_coupling_size_MHz": 17.0, "highest_NQR_line_MHz": 3.65}, "Ti2": {"Vzz_1e21_V_per_m2": 3.0, "asymmetry": 0.0, "isotope": "49Ti", "quadrupole_coupling_size_MHz": 17.9, "highest_NQR_line_MHz": 3.84}, "Ti3": {"Vzz_1e21_V_per_m2": 3.32, "asymmetry": 0.0, "isotope": "49Ti", "quadrupole_coupling_size_MHz": 19.8, "highest_NQR_line_MHz": 4.24}, "In": {"Vzz_1e21_V_per_m2": -11.9, "asymmetry": 0.0, "isotope": "115In", "quadrupole_coupling_size_MHz": 222, "highest_NQR_line_MHz": 37.0}, "Al1": {"Vzz_1e21_V_per_m2": -2.36, "asymmetry": 0.0, "Vzz_axis": "along c", "isotope": "27Al", "quadrupole_coupling_size_MHz": 8.38, "highest_NQR_line_MHz": 2.51}, "Al2": {"Vzz_1e21_V_per_m2": -2.31, "asymmetry": 0.0, "Vzz_axis": "along c", "isotope": "27Al", "quadrupole_coupling_size_MHz": 8.19, "highest_NQR_line_MHz": 2.46}}}, "structure": {"cell": {"a": 2.854, "c": 20.425}, "sites": [["Ti", "1a", 0, 0, 0], ["Ti", "2g", 0, 0, 0.1966], ["Ti", "2g", 0, 0, 0.389], ["In", "1d", 0.5, 0.5, 0.5], ["Al", "2h", 0.5, 0.5, 0.0981], ["Al", "2h", 0.5, 0.5, 0.2936]], "relaxed_in": "r²SCAN", "starting_structure": "a calculated one from the Alexandria database"}, "ground_state": {"method": "r²SCAN", "program": "dft", "energy_above_hull_meV_per_atom": 6, "magnetic_order": "none"}, "notes_on_the_results": {"notes": ["By Löwdin's projections, Al1's p orbital along the axis of Vzz holds 0.99 electrons, and the two across it 0.77 each on average; Al2's p orbital along the axis of Vzz holds 0.99 electrons, and the two across it 0.77 each on average. These counts move charge from anions to cations, so they compare only between sites with like neighbours, and to about 0.03 electron. In our tests such counts followed large changes of a gradient, but not always those of about 10%.", "At Ti1, Ti2, Ti3 and In, a coarser mesh of k-points may change the gradient by up to a quarter, or by 0.04 × 10²¹ V/m² where it is small."]}, "run_times": {"this_property": ["r²SCAN single point with electric field gradients (10 atoms, 2,400 k-points): 8 s on 16 vCPUs (AMD EPYC).", "r²SCAN single point with electric field gradients (10 atoms, 1,156 k-points): 21 s on 4 vCPUs (AMD EPYC).", "r²SCAN single point (10 atoms, 576 k-points): 18 s on 4 vCPUs (AMD EPYC).", "Together these used 4.7 vCPU-minutes."]}}